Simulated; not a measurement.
{"formula": "Ag3PuCl8", "space_group": "C2/m", "property": "orbital make-up of the electronic states", "method": {"name": "r²SCAN+rVV10, with Löwdin's projections of the states", "program": "our DFT code", "known_error": "In our tests on 61 crystals, our DFT code and VASP agreed within 0.05 eV on a centre and 1 point on a share nine times in ten, but another choice of orbitals often changes a share by 10 to 60% of itself, and typically moves a centre by 0.1 eV, or by 0.3 for an early metal's d and 0.7 for a metal's p."}, "notes": ["Our DFT code projects the states on free atoms' orbitals, made orthogonal by Löwdin's method, and our own script averages over energy, so counts and shares are approximate.", "A shell's centre is the mean energy of the middle 80% of its filled states, over all its element's atoms, and its marks are the means around their 10% and 90% points. Its count includes its share of the bonds, so a formally empty shell has one too.", "Energies are from the Fermi level, and states are counted down to −12 eV, or −17 for Pu 6d and Cl 3p. A shell may have gaps between its marks, so its centre is a mean and needn't be a level. Weight in a distant band can pull a mark far out, and the centre too.", "In reality the 5f states of Pu are much changed by spin–orbit coupling and by correlation, which are left out, so their figures are only a rough guide.", "Densities of states are of both spins, and are converged to about 5%, except beside narrow peaks and in dips. Those at the Fermi level are averaged over about 0.1 eV, so beside a steep edge they take in its tail.", "The rest of the states lies in shells that aren't named, such as most elements' outer s, or in no orbital, as between the atoms. Most metals' empty p shells aren't projected on, so their neighbours' counts and shares take in part of that weight.", "The d shell of Pu is wide enough to take in part of the neighbours' states, so its weight in the filled states and at the Fermi level can be too high.", "The remaining notes are on the crystal's structure and ground state.", "A partly filled 5f shell has several states in r²SCAN, and a calculation can end in one that is up to 0.1 eV per atom above the lowest, with another gap and another ranking of the magnetic orders.", "r²SCAN puts the filled 5f levels of plutonium too high and the empty ones too low, which can close a gap, and then makes its magnetic order unreliable.", "Without a U, r²SCAN+rVV10 can turn an insulating oxide or halide with moments into a metal.", "r²SCAN+rVV10 can give a metal moments that are too large, or that the real one lacks, and can choose the wrong order."], "caution": "The crystal's structure or ground state is in some doubt; see the notes after the results.", "structure": {"cell": {"a": 12.273, "b": 7.733, "c": 7.333, "beta": 119.76}, "sites": [["Ag", "2a", 0, 0, 0], ["Ag", "4f", 0.25, 0.25, 0.5], ["Pu", "2b", 0, 0.5, 0], ["Cl", "4i", 0.2358, 0, 0.268], ["Cl", "4i", 0.2549, 0, 0.7766], ["Cl", "8j", 0.008, 0.2667, 0.7491]], "relaxed_in": "r²SCAN+rVV10", "starting_structure": "a calculated one from the Alexandria database"}, "values": {"filled_shells": {"Ag 4d": {"electrons_per_atom": 9.8, "centre_eV": -2.46, "lower_mark_eV": -4.0, "upper_mark_eV": -0.7}, "Pu 6d": {"electrons_per_atom": 2.2, "centre_eV": null, "lower_mark_eV": null, "upper_mark_eV": -2.6}, "Pu 5f": {"electrons_per_atom": 4.9, "centre_eV": -1.84, "lower_mark_eV": -3.1, "upper_mark_eV": -0.9}, "Cl 3p": {"electrons_per_atom": 5.4, "centre_eV": -2.84, "lower_mark_eV": -4.2, "upper_mark_eV": -0.8}}, "states_at_the_fermi_level_per_eV_per_atom": 0.56, "mean_states_per_eV_per_atom_in_ranges_from_the_fermi_level": {"−1.5 to 0 eV": 0.79, "−0.3 to 0 eV": 0.64, "0 to 0.3 eV": 0.28, "0 to 1.5 eV": 0.25}, "shares_at_the_fermi_level_percent": {"Cl 3p": 52, "Ag 4d": 41, "Pu 5f": 3, "Pu 6d": 1, "the rest": 3}, "states_at_the_fermi_level_per_eV_per_atom_of_its_element": {"Ag 4d": 0.92, "Pu 6d": 0.068, "Pu 5f": 0.2, "Cl 3p": 0.44}}, "ground_state": {"method": "r²SCAN+rVV10", "program": "our DFT code", "energy_above_hull_meV_per_atom": 42, "magnetic_order": "ferromagnetic"}, "notes_on_the_results": {"notes": ["Part of Pu 6d lies far down, among the s bands, which pull its lower mark down to −15.1 eV, and can pull its centre too, which comes out at −6.34 eV, so neither is given as a value.", "Within 1.5 eV of the Fermi level the density of states, per eV and atom and averaged over about 0.1 eV, is highest (1.23) at −0.65 eV. It stays above half of that from −1.03 to −0.18 eV. Unaveraged, it is under 0.002, as in a gap or a very light band, from about +0.92 to +1.47 eV.", "The remaining notes are on the crystal's structure and ground state.", "The crystal's structure is within 0.1 Å of space group R-3m.", "The ground state's moments on plutonium are the spins alone, without the orbital moments that spin–orbit coupling brings. The real moments on plutonium, and their order, may be quite different, or they may vanish."]}, "run_times": {"this_property": ["Our DFT code, r²SCAN+rVV10 single point with density of states (12 atoms, 6×6×6 k-mesh, 11×11×11 k-mesh for the density of states, spin-polarised): 3.5 min on 16 vCPUs (Intel Xeon)."]}}